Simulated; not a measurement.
{"formula": "BaRh12P6", "space_group": "R-3m", "property": "electric field gradients and quadrupole couplings", "method": {"name": "r²SCAN", "program": "dft", "known_error": "In our tests on 74 crystals, 83 quadrupole couplings of various elements lay typically 10% from the measured ones, and within 25% four times in five, though small ones can be far off."}, "notes": ["The gradients are for atoms at rest. Vzz is the tensor's principal value of largest size. A coupling is the size of eQVzz/h, for the isotope's tabulated quadrupole moment Q (Stone, IAEA, INDC(NDS)-0833, 2021). A site's number counts its element's sites in the structure's order."], "caution": "Some of these results are doubtful; see the notes after them.", "structure": {"cell": {"a": 11.066, "c": 8.3}, "sites": [["Ba", "3a", 0, 0, 0], ["Rh", "18g", 0.368, 0, 0.5], ["Rh", "18h", 0.0943, 0.9057, 0.3712], ["P", "18h", 0.1372, 0.8628, 0.6291]], "relaxed_in": "r²SCAN", "starting_structure": "a calculated one from the Alexandria database"}, "values": {"sites": {"Ba": {"Vzz_1e21_V_per_m2": -2.61, "asymmetry": 0.0, "Vzz_axis": "along c", "isotope": "137Ba", "quadrupole_coupling_size_MHz": 14.9, "highest_NQR_line_MHz": 7.44}, "Rh1": {"Vzz_1e21_V_per_m2": -3.99, "asymmetry": 0.59}, "Rh2": {"Vzz_1e21_V_per_m2": -6.87, "asymmetry": 0.84}, "P": {"Vzz_1e21_V_per_m2": 3.6, "asymmetry": 0.09}}}, "ground_state": {"method": "r²SCAN", "program": "dft", "energy_above_hull_meV_per_atom": 77, "magnetic_order": "none"}, "notes_on_the_results": {"notes": ["At Rh1, Rh2 and P, a coarser mesh of k-points may change the gradient by up to a quarter, or by 0.04 × 10²¹ V/m² where it is small.", "Where the asymmetry is near 1, Vzz's sign and axis say little."]}, "run_times": {"this_property": ["r²SCAN single point with electric field gradients, 2 runs (19 atoms): 10 s (7×7×7 k-mesh) and 24 s (9×9×9 k-mesh) on 16 vCPUs (Intel Xeon)."]}}